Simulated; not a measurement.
{"formula": "Ba3Au4As4", "space_group": "C2/m", "property": "plasma frequency and Fermi velocity", "method": {"name": "r²SCAN+rVV10", "program": "The DFT code and BoltzTraP2 26.3.1", "known_error": "In our tests on 28 metals, its plasma frequencies missed the measured ones by 13% in the median and were mostly too high, most of all in the magnets Fe and FeSn, at 1.7 and 2.6 times the measured."}, "notes": ["BoltzTraP2 interpolated the bands from 600 irreducible k-points. The sums over the Fermi surface are at 300 K, without spin–orbit coupling. The plasma frequency is Drude's, unscreened. All electrons are taken to have one mean free path λ, which isn't calculated. Correlations that make electrons heavier are left out."], "structure": {"cell": {"a": 26.536, "b": 4.535, "c": 4.696, "beta": 99.86}, "sites": [["Ba", "2a", 0, 0, 0], ["Ba", "4i", 0.3502, 0, 0.8488], ["Au", "4i", 0.0976, 0, 0.5924], ["Au", "4i", 0.2562, 0, 0.3073], ["As", "4i", 0.1955, 0, 0.7437], ["As", "4i", 0.4507, 0, 0.4448]], "relaxed_in": "r²SCAN+rVV10", "starting_structure": "a calculated one from the Alexandria database"}, "values": {"plasma_frequency_eV": 1.78, "rms_fermi_velocity_1e5_m_per_s": 4.49, "resistivity_times_mean_free_path_1e-16_ohm_m2": 78.0, "lowest_plasma_frequency_eV": 1.43, "highest_plasma_frequency_eV": 1.99, "resistivity_times_mean_free_path_along_best_axis_1e-16_ohm_m2": 61.7, "resistivity_times_mean_free_path_along_worst_axis_1e-16_ohm_m2": 97.8}, "ground_state": {"method": "r²SCAN+rVV10", "program": "dft", "energy_above_hull_meV_per_atom": 57, "magnetic_order": "none"}, "notes_on_the_results": {"notes": ["The plasma frequency is 1.99 eV along b, 1.86 at 10° from the normal to the bc plane and 1.43 at 10° from c, with a root mean square of 1.78. On their own k-mesh, these sums have 0.15 states per eV and atom at the Fermi level.", "The resistivity times λ is 61.7 × 10⁻¹⁶ Ω m² along b, 83.2 at 15° from the normal to the ab plane and 97.8 at 15° from a, with a harmonic mean of 78.0."]}, "run_times": {"this_property": ["r²SCAN+rVV10 single point with band energies, 5 runs (11 atoms, 196 k-points): from 21 s (bands at 84 k-points) to 40 s (bands at 320 k-points) on 16 vCPUs (AMD EPYC), summing to 2.7 min.", "BoltzTraP2, band interpolation and Boltzmann transport, 3 runs (11 atoms, 4 bands): from 2 s (84 irreducible k-points) to 3 s (600 irreducible k-points) on 4 vCPUs (AMD EPYC), summing to 7 s.", "Together these used 43 vCPU-minutes."]}}